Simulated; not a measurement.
{"material": "amorphous SiO₂/largely crystalline HfO₂ with an oxide layer of 75% Sn and 25% Y", "family": "dipole layers between amorphous silica and largely crystalline hafnia", "design": {"dopant": "Sn", "codopant": "Y", "share": 25}, "added_cations_1e14_per_cm2": {"Sn": 5.44, "Y": 1.81}, "method": "Learned potentials made this structure. NEP89 quenched the two films, and PET-MAD relaxed them, and then, with every mass set to 25 u, melted the middle of the stack at 5000 K, held it at 3200 K for 4.5 ps, cooled it to 1400 K in 9 ps and then to 100 K, and relaxed it. r²SCAN at 500 eV (PAW, Γ point, dipole correction) then relaxed it for up to 12 steps, towards 0.12 eV/Å. Atoms tagged 0 stayed where the potentials put them, and those tagged 2 moved as one body. The undoped stacks' and crystalline oxides' values were calculated beforehand in the DFT code, with the same PAW files. A threshold shift is the vacuum step of a blank, which is the same stack with a layer of HfO₂, less this stack's.", "check_against_measurements": "This method missed its check: for six elements, differences between mean shifts were 0.32 V off, where 0.25 was allowed and predicting no change gives 0.44. That supports a large change's direction, and not its size. The other quantities are unchecked. No measured shift was compared for Sn. Measured with Y alone, in other stacks: −0.14 V for 0.1 nm of its oxide, and −0.22 V for 0.7 nm (Zheng et al., IEEE Transactions on Electron Devices, 2022).", "limits": "There is no silicon channel, gate metal or fixed charge, and the layer was put at the interface by hand. The potentials have no explicit long-range electrostatics. PET-MAD's energies favour large dipoles more than r²SCAN's do, so it probably exaggerates differences between layers. The slab's free faces can set its gap. The melt's height is fixed by an assumed volume for each oxide, which the added thickness mostly repeats.", "note": "This is one small glass. Its step scatters from glass to glass by 0.6 to 1.2 V, depending on the layer, so only the mean of many is a prediction. A state's shares are as the DFT code divides it among the atoms, and another division would give other shares.", "zero_of_the_shifts": "The blank only adds HfO₂ to HfO₂, which should shift nothing, yet its vacuum step lies 0.26 ± 0.05 V from that of the stack with no layer, for an unknown cause. So the zero of these shifts is unsure by about that much, and those from the blank were mostly more negative than the measured ones. This layer's mean shift is negative from the blank and positive from the stack with no layer, so the calculation doesn't show which way it moves a threshold.", "threshold_shift_of_all_cells_V": {"mean": -0.056, "standard_error": 0.067, "cells": 123, "mean_from_the_stack_with_no_layer": 0.187}, "r2SCAN": {"vacuum_step_hafnia_less_silica_eV": -1.514, "slab_gap_eV": 3.347, "highest_filled_state_shares": {"O": 0.96, "Si": 0.01, "Hf": 0.02, "Sn": 0.01, "Y": 0.0}, "lowest_empty_state_shares": {"O": 0.6, "Si": 0.06, "Hf": 0.02, "Sn": 0.32, "Y": 0.01}, "threshold_shift_V": -0.489, "largest_force_left_eV_per_angstrom": 0.103, "dopants": {"Sn": {"effective_coordination_number": 4.7, "oxygen_bond_angstrom": 2.009, "share_of_its_oxygens_on_Si": 0.8, "share_of_its_oxygens_on_Hf": 0.2}, "Y": {"effective_coordination_number": 4.98, "oxygen_bond_angstrom": 2.249, "share_of_its_oxygens_on_Si": 0.67, "share_of_its_oxygens_on_Hf": 0.5}}, "Si_O_Si_bridges": 35, "oxygens_on_one_Si": 25, "O_O_bonds": 0}, "structure_from_the_learned_potentials": {"cell_angstrom": [10.5, 10.5, 30.0], "elements": "O O Si O Si Si Si O O O O Si O O O O O O O Si O Si O Si O Si Si O O Si O Si O O O O O Si O O Si O Si Si O O Si O O O O Si Si O O O Si O Si O O O O O O O O Si O Si Si O Hf O O Hf O Hf O O Hf O Hf O O O O O Hf Hf O O Hf O O O O Hf O O Hf O O O O O O O Hf Hf O O O O Hf O Hf O Hf Hf O O Hf Hf Hf O O Hf O O Hf O Hf O O O O Hf O Hf O O O O Sn O O O O Sn O Y O Y O O O Sn O O Sn O Sn O O O Sn", "tags": "01110001101101101001010101101101101111000100010111111011000110001001110122111111122221211221121121211211112212212122222112221121222221112211212111111111111111111111111", "positions_angstrom": [[1.367, 3.552, 9.198], [1.83, 2.886, 11.748], [6.813, 4.958, 9.739], [4.835, 3.343, 11.39], [2.68, 0.043, 7.403], [1.785, 3.06, 7.702], [7.221, 2.867, 6.086], [1.229, 6.489, 13.326], [8.981, 10.343, 11.108], [1.906, 1.447, 7.635], [3.637, 7.756, 13.969], [2.77, 6.392, 13.647], [5.672, 4.278, 8.79], [8.609, 8.224, 13.96], [3.549, 5.724, 12.288], [3.459, 10.0, 8.749], [1.324, 4.074, 17.345], [0.466, 3.497, 6.776], [2.461, 7.602, 8.728], [2.217, 0.277, 16.083], [6.526, 1.433, 5.685], [8.292, 5.467, 15.995], [8.234, 2.994, 7.439], [7.276, 10.202, 10.704], [9.153, 5.465, 6.709], [4.912, 4.877, 11.9], [9.944, 2.785, 14.102], [6.089, 9.77, 6.919], [6.754, 9.093, 11.677], [7.612, 8.267, 15.21], [8.081, 5.749, 9.027], [0.005, 9.226, 10.996], [10.12, 2.108, 10.641], [5.876, 3.805, 6.299], [1.078, 3.118, 14.428], [10.235, 7.874, 11.662], [5.758, 5.792, 10.781], [0.738, 3.318, 10.646], [10.291, 7.312, 8.022], [7.688, 7.738, 7.497], [4.943, 3.433, 7.61], [9.934, 1.35, 13.299], [8.811, 6.591, 7.83], [9.366, 3.856, 6.556], [3.839, 0.305, 6.255], [3.882, 8.37, 10.865], [5.399, 0.698, 6.652], [4.177, 1.027, 12.339], [8.439, 5.986, 12.15], [9.168, 3.663, 12.992], [1.483, 1.574, 20.982], [4.67, 2.222, 16.934], [8.865, 4.531, 11.667], [5.242, 8.067, 8.709], [7.65, 3.952, 10.725], [1.081, 0.626, 17.197], [3.756, 8.474, 9.28], [8.5, 3.417, 5.167], [6.584, 8.789, 8.087], [6.458, 1.102, 10.846], [4.348, 3.804, 16.929], [1.533, 9.385, 7.106], [3.312, 3.668, 7.4], [7.314, 9.8, 9.136], [6.48, 2.232, 13.134], [0.505, 9.265, 9.499], [5.182, 1.82, 7.842], [10.054, 0.98, 11.768], [10.329, 4.624, 10.93], [5.489, 1.889, 11.906], [1.046, 8.33, 8.285], [0.805, 10.437, 11.731], [8.434, 9.619, 23.299], [4.936, 0.554, 24.826], [7.782, 7.013, 16.222], [1.461, 0.168, 19.423], [1.426, 9.322, 21.154], [5.054, 5.557, 18.732], [8.455, 9.31, 21.174], [4.942, 9.318, 21.122], [10.17, 2.616, 20.82], [10.181, 5.486, 23.017], [1.429, 4.367, 23.303], [3.184, 0.231, 23.014], [3.182, 5.478, 23.008], [10.217, 9.281, 19.211], [10.184, 0.236, 23.006], [6.846, 6.678, 18.987], [1.272, 5.08, 19.28], [6.684, 6.954, 24.399], [1.432, 0.553, 24.827], [1.682, 6.776, 20.469], [4.763, 0.019, 19.343], [1.429, 2.995, 24.777], [6.59, 4.142, 19.134], [9.138, 2.604, 15.44], [4.928, 2.996, 24.781], [8.398, 5.364, 19.379], [3.181, 2.952, 22.821], [10.263, 1.309, 19.253], [6.593, 2.904, 20.735], [8.431, 5.806, 24.833], [2.706, 9.254, 16.257], [10.1, 3.861, 19.273], [10.194, 6.415, 19.135], [5.824, 1.902, 15.766], [10.182, 8.209, 22.82], [6.682, 8.208, 22.816], [6.727, 8.005, 20.582], [10.183, 6.956, 24.405], [4.933, 5.805, 24.822], [4.764, 6.847, 20.313], [10.184, 2.96, 22.819], [7.991, 9.65, 15.952], [3.184, 6.951, 24.396], [3.183, 8.204, 22.812], [10.184, 1.703, 24.401], [6.684, 0.235, 23.009], [6.684, 1.701, 24.404], [3.265, 2.82, 20.669], [8.391, 4.132, 21.152], [8.434, 0.553, 24.827], [1.433, 9.618, 23.298], [3.183, 1.701, 24.405], [10.253, 7.864, 20.629], [4.933, 4.036, 21.252], [8.432, 8.248, 24.772], [3.192, 8.039, 20.752], [4.932, 8.246, 24.77], [8.435, 2.995, 24.774], [4.932, 4.363, 23.302], [6.684, 5.482, 23.011], [8.433, 4.37, 23.304], [3.795, 3.176, 14.31], [1.382, 4.085, 21.093], [8.441, 6.859, 20.882], [1.435, 8.246, 24.771], [4.934, 9.617, 23.298], [5.058, 1.546, 20.732], [8.618, 0.046, 19.515], [1.435, 5.805, 24.828], [8.263, 1.594, 20.768], [6.678, 2.956, 22.823], [3.312, 1.511, 16.429], [5.922, 3.533, 14.476], [6.02, 8.298, 14.725], [3.277, 4.483, 19.318], [6.748, 9.658, 19.266], [6.95, 4.607, 15.672], [9.794, 6.807, 13.335], [5.776, 5.094, 13.243], [5.274, 7.81, 12.352], [8.789, 4.819, 17.396], [9.981, 2.586, 17.362], [5.52, 1.587, 18.155], [3.125, 1.372, 19.16], [2.996, 5.654, 15.065], [2.617, 1.883, 13.248], [9.497, 5.549, 14.912], [1.965, 0.514, 14.489], [6.779, 0.38, 16.778], [8.191, 1.182, 17.849], [4.362, 8.209, 15.96], [3.12, 9.298, 19.182], [4.445, 6.749, 17.296], [5.176, 9.739, 17.151], [2.532, 3.936, 15.801]]}, "structure_after_r2SCAN": {"cell_angstrom": [10.5, 10.5, 30.0], "elements": "O O Si O Si Si Si O O O O Si O O O O O O O Si O Si O Si O Si Si O O Si O Si O O O O O Si O O Si O Si Si O O Si O O O O Si Si O O O Si O Si O O O O O O O O Si O Si Si O Hf O O Hf O Hf O O Hf O Hf O O O O O Hf Hf O O Hf O O O O Hf O O Hf O O O O O O O Hf Hf O O O O Hf O Hf O Hf Hf O O Hf Hf Hf O O Hf O O Hf O Hf O O O O Hf O Hf O O O O Sn O O O O Sn O Y O Y O O O Sn O O Sn O Sn O O O Sn", "tags": "01110001101101101001010101101101101111000100010111111011000110001001110122111111122221211221121121211211112212212122222112221121222221112211212111111111111111111111111", "positions_angstrom": [[1.367, 3.552, 9.198], [1.838, 2.92, 11.76], [6.809, 4.965, 9.744], [4.835, 3.377, 11.407], [2.68, 0.043, 7.403], [1.785, 3.06, 7.702], [7.221, 2.867, 6.086], [1.222, 6.616, 13.29], [8.967, 10.371, 11.098], [1.906, 1.447, 7.635], [3.65, 7.791, 13.982], [2.749, 6.452, 13.652], [5.672, 4.278, 8.79], [8.601, 8.268, 13.939], [3.542, 5.757, 12.311], [3.459, 10.0, 8.749], [1.337, 4.109, 17.356], [0.466, 3.497, 6.776], [2.461, 7.602, 8.728], [2.241, 0.328, 16.102], [6.526, 1.433, 5.685], [8.312, 5.548, 16.0], [8.234, 2.994, 7.439], [7.262, 10.23, 10.698], [9.153, 5.465, 6.709], [4.902, 4.914, 11.907], [9.955, 2.811, 14.116], [6.089, 9.77, 6.919], [6.743, 9.133, 11.685], [7.616, 8.333, 15.196], [8.081, 5.749, 9.027], [-0.045, 9.232, 10.978], [10.148, 2.104, 10.656], [5.876, 3.805, 6.299], [1.086, 3.147, 14.44], [10.135, 7.866, 11.597], [5.754, 5.806, 10.776], [0.744, 3.33, 10.652], [10.291, 7.312, 8.022], [7.688, 7.738, 7.497], [4.943, 3.433, 7.61], [9.937, 1.372, 13.314], [8.811, 6.591, 7.83], [9.366, 3.856, 6.556], [3.839, 0.305, 6.255], [3.872, 8.384, 10.867], [5.399, 0.698, 6.652], [4.188, 1.074, 12.374], [8.409, 5.982, 12.17], [9.178, 3.682, 13.002], [1.494, 1.604, 21.001], [4.686, 2.285, 16.952], [8.859, 4.539, 11.673], [5.242, 8.067, 8.709], [7.647, 3.959, 10.728], [1.104, 0.678, 17.213], [3.756, 8.474, 9.28], [8.5, 3.417, 5.167], [6.584, 8.789, 8.087], [6.452, 1.134, 10.846], [4.362, 3.867, 16.951], [1.533, 9.385, 7.106], [3.312, 3.668, 7.4], [7.314, 9.8, 9.136], [6.499, 2.276, 13.137], [0.505, 9.265, 9.499], [5.182, 1.82, 7.842], [10.055, 0.983, 11.788], [10.319, 4.63, 10.93], [5.498, 1.926, 11.917], [1.046, 8.33, 8.285], [0.773, 10.401, 11.76], [8.445, 9.62, 23.326], [4.947, 0.555, 24.854], [7.817, 7.1, 16.231], [1.477, 0.207, 19.45], [1.439, 9.344, 21.18], [5.068, 5.583, 18.741], [8.473, 9.329, 21.189], [4.952, 9.346, 21.144], [10.177, 2.652, 20.839], [10.192, 5.488, 23.045], [1.44, 4.368, 23.33], [3.195, 0.232, 23.042], [3.193, 5.479, 23.036], [10.232, 9.306, 19.234], [10.195, 0.237, 23.034], [6.852, 6.713, 18.996], [1.286, 5.114, 19.299], [6.695, 6.955, 24.427], [1.443, 0.554, 24.855], [1.705, 6.811, 20.463], [4.78, 0.048, 19.362], [1.44, 2.996, 24.805], [6.598, 4.171, 19.157], [9.144, 2.651, 15.454], [4.94, 2.997, 24.808], [8.409, 5.397, 19.392], [3.192, 2.953, 22.848], [10.271, 1.334, 19.285], [6.609, 2.936, 20.768], [8.442, 5.807, 24.861], [2.73, 9.304, 16.272], [10.108, 3.891, 19.281], [10.202, 6.444, 19.173], [5.847, 1.972, 15.784], [10.193, 8.21, 22.848], [6.694, 8.208, 22.844], [6.734, 8.023, 20.595], [10.194, 6.958, 24.433], [4.944, 5.806, 24.85], [4.774, 6.88, 20.325], [10.195, 2.961, 22.847], [7.979, 9.746, 15.886], [3.195, 6.952, 24.423], [3.194, 8.205, 22.84], [10.195, 1.704, 24.428], [6.696, 0.236, 23.037], [6.695, 1.702, 24.432], [3.28, 2.85, 20.692], [8.408, 4.155, 21.172], [8.445, 0.554, 24.854], [1.444, 9.619, 23.326], [3.194, 1.702, 24.433], [10.263, 7.896, 20.65], [4.948, 4.06, 21.276], [8.443, 8.249, 24.8], [3.206, 8.07, 20.776], [4.943, 8.247, 24.798], [8.446, 2.996, 24.802], [4.943, 4.364, 23.33], [6.695, 5.483, 23.038], [8.444, 4.371, 23.332], [3.81, 3.239, 14.33], [1.383, 4.112, 21.109], [8.443, 6.885, 20.896], [1.446, 8.248, 24.799], [4.945, 9.618, 23.326], [5.085, 1.575, 20.738], [8.629, 0.072, 19.537], [1.446, 5.806, 24.856], [8.265, 1.62, 20.782], [6.689, 2.957, 22.851], [3.325, 1.578, 16.444], [5.955, 3.584, 14.478], [6.022, 8.329, 14.729], [3.29, 4.52, 19.354], [6.76, 9.681, 19.279], [6.959, 4.703, 15.662], [9.773, 6.846, 13.313], [5.774, 5.132, 13.245], [5.27, 7.839, 12.352], [8.797, 4.89, 17.4], [9.999, 2.617, 17.377], [5.532, 1.62, 18.162], [3.141, 1.412, 19.184], [2.912, 5.712, 15.078], [2.637, 1.942, 13.272], [9.511, 5.618, 14.909], [2.0, 0.562, 14.506], [6.785, 0.432, 16.793], [8.213, 1.201, 17.861], [4.375, 8.251, 15.971], [3.136, 9.338, 19.206], [4.449, 6.793, 17.311], [5.196, 9.774, 17.152], [2.545, 3.977, 15.817]]}, "run_times": ["melt and quench of 2 cells with the learned potential PET-MAD, 64 runs (167 atoms): 2,192 to 5,399 s each on 4 vCPUs (AMD EPYC, Intel Xeon).", "r²SCAN relaxation, 127 runs (167 atoms): 117 to 1,279 s each on 16 vCPUs (AMD EPYC, Intel Xeon).", "HSE06 single point, 4 runs (167 atoms): 496 to 995 s each on 16 vCPUs (AMD EPYC, Intel Xeon)."]}